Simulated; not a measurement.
{"formula": "FeV3S6", "space_group": "R-3", "property": "band gap", "method": {"name": "HSE06, without phonons or spin–orbit coupling", "program": "dft", "known_error": "In our tests on 44 magnetic insulators of 3d metals, HSE06 missed the measured gap, mostly an edge of absorption, by 0.7 eV on average, and was usually too wide."}, "notes": ["HSE06 can open a false gap in a magnetic chalcogenide, pnictide or intermetallic compound of V, Cr, Fe, Co or Ni that is really a metal, or make a real gap far too wide: in one of our tests three times the measured one.", "The remaining notes are on the crystal's structure and ground state.", "Without a U, r²SCAN can turn an insulating sulfide or selenide with moments into a metal, as r²SCAN did GaV₄S₈ in our tests, though most such metals had no gap in HSE06 either.", "r²SCAN can give a metal moments that are too large, or that the real one lacks, and can choose the wrong order."], "caution": "The crystal's structure or ground state is in some doubt; see the notes after the results.", "structure": {"cell": {"a": 5.937, "c": 16.952}, "sites": [["Fe", "3a", 0, 0, 0], ["V", "3b", 0, 0, 0.5], ["V", "6c", 0, 0, 0.1754], ["S", "18f", -0.0016, 0.3385, 0.2483]], "relaxed_in": "r²SCAN", "starting_structure": "a calculated one from the Alexandria database"}, "values": {"band_gap_eV": 0.11, "gap_type": "direct", "valence_top_at": "Γ", "conduction_bottom_at": "Γ", "least_direct_gap_eV": 0.11}, "ground_state": {"method": "r²SCAN", "program": "dft", "energy_above_hull_meV_per_atom": 49, "band_gap_eV": 0.0, "magnetic_order": "ferrimagnetic"}, "notes_on_the_results": {"notes": ["Both edges belong to the majority spin.", "The remaining notes are on the crystal's structure and ground state.", "The Fe and V ions lie on a symmetry axis and, by a rough count from the net moment, may have their d level partly filled. Uniform strains that split it led to no clearly lower state, but no run started from a Jahn–Teller distortion that alternates from ion to ion. So r²SCAN could have missed a gap that needs such a distortion, or an order of the orbitals or charges."]}, "run_times": {"this_property": ["HSE06 single point with band energies, 4 runs (10 atoms, 98 k-points, spin-polarised): from 45 s (bands at 3 k-points) to 70 s (bands at 9 k-points) on 16 vCPUs, summing to 3.7 min.", "PBEsol+U single point, 6 runs (10 atoms, 16 k-points, spin-polarised): 6 to 12 s each on 4 vCPUs (AMD EPYC), summing to 61 s.", "PBEsol+U search for the lowest filling of the orbitals (10 atoms, 16 k-points, spin-polarised, light settings): 22 s on 4 vCPUs (AMD EPYC).", "Together these used 64 vCPU-minutes."]}}